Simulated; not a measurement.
{"formula": "Ag2ZnAl3", "space_group": "P4/mmm", "property": "electric field gradients and quadrupole couplings", "method": {"name": "r²SCAN", "program": "dft", "known_error": "In our tests on 74 crystals, 83 quadrupole couplings of various elements lay typically 10% from the measured ones, and within 25% four times in five, though small ones can be far off."}, "notes": ["The gradients are for atoms at rest. Vzz is the tensor's principal value of largest size. A coupling is the size of eQVzz/h, for the isotope's tabulated quadrupole moment Q (Stone, IAEA, INDC(NDS)-0833, 2021). A site's number counts its element's sites in the structure's order."], "caution": "Some of these results are doubtful; see the notes after them.", "values": {"sites": {"Ag": {"Vzz_1e21_V_per_m2": null}, "Zn": {"Vzz_1e21_V_per_m2": -0.89, "asymmetry": 0.0, "isotope": "67Zn", "quadrupole_coupling_size_MHz": 2.62, "highest_NQR_line_MHz": 0.787}, "Al1": {"Vzz_1e21_V_per_m2": 0.11, "asymmetry": 0.0, "Vzz_axis": "along c", "isotope": "27Al", "quadrupole_coupling_size_MHz": 0.384, "highest_NQR_line_MHz": 0.115}, "Al2": {"Vzz_1e21_V_per_m2": 0.42, "asymmetry": 0.0, "Vzz_axis": "along c", "isotope": "27Al", "quadrupole_coupling_size_MHz": 1.48, "highest_NQR_line_MHz": 0.443}}}, "structure": {"cell": {"a": 2.844, "c": 11.998}, "sites": [["Ag", "2g", 0, 0, 0.3336], ["Zn", "1a", 0, 0, 0], ["Al", "1d", 0.5, 0.5, 0.5], ["Al", "2h", 0.5, 0.5, 0.1631]], "relaxed_in": "r²SCAN", "starting_structure": "a calculated one from the Alexandria database"}, "ground_state": {"method": "r²SCAN", "program": "dft", "energy_above_hull_meV_per_atom": 72, "magnetic_order": "none"}, "notes_on_the_results": {"notes": ["In 10²¹ V/m², Vzz comes out as −0.18 (asymmetry 0.00) at Ag. That isn't given as a value, since it changes much with the k-points.", "At Al1, a coarser mesh of k-points changes the gradient by 17%.", "At Al2, a coarser mesh of k-points changes the gradient by 5%.", "By Löwdin's projections, Al1's p orbital along the axis of Vzz holds 0.93 electrons, and the two across it 0.80 each on average; Al2's p orbital along the axis of Vzz holds 0.95 electrons, and the two across it 0.82 each on average. These counts move charge from anions to cations, so they compare only between sites with like neighbours, and to about 0.03 electron. In our tests an imbalance of under 0.2 electron followed the gradient poorly.", "At Zn, a coarser mesh of k-points may change the gradient by up to a quarter, or by 0.04 × 10²¹ V/m² where it is small."]}, "run_times": {"this_property": ["r²SCAN single point with electric field gradients (6 atoms, 4,000 k-points): 7 s on 16 vCPUs (AMD EPYC).", "r²SCAN single point with electric field gradients (6 atoms, 1,936 k-points): 20 s on 4 vCPUs (Intel Xeon).", "r²SCAN single point (6 atoms, 864 k-points): 23 s on 4 vCPUs (Intel Xeon).", "Together these used 4.7 vCPU-minutes."]}}